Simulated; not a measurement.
{"formula": "Mg3Se2S", "space_group": "Cc", "property": "point defect", "of": {"defect": "interstitial H"}, "method": {"name": "DD-RSH-CAM supercell at one k-point, with the atoms held where r²SCAN+rVV10 left them after a search in PBEsol, and corrected for its size", "program": "VASP 6.6.1, with our DFT code for the band gap and the permittivities, and pydefect 0.10.1 for the correction", "known_error": "Hydrogen's levels were 0.13 eV from measured ones on average in eight semiconductors, though in wide gaps it came out deep where a shallow state is also seen."}, "notes": ["Charges from +1 to −1 were calculated, in a supercell of 48 atoms whose images lie 10.9 Å apart. There, at one mean-value k-point, away from Γ, VASP relaxed eleven defect structures with PBEsol, and then, with r²SCAN+rVV10, the best at each charge that the defect held. A relaxation stops, often at its first step in the second functional, once it is predicted to gain under 4 meV more in the first or 8 meV in the second, and that gain is counted. One that runs out of steps may have up to 50 meV left. The size correction (after Kumagai and Oba) uses a static permittivity of 6.5.", "VASP then ran DD-RSH-CAM on four of the defect's structures and on the perfect cell, with the atoms held. Those are the states that were stable in r²SCAN or might become so, and the hybrid hasn't tested any other charge. The valence-band top is the perfect cell's highest level, moved by r²SCAN's step from its k-point to the true top, and the gap of 4.8 eV is DD-RSH-CAM's by our DFT code. DD-RSH-CAM's share of exact exchange falls from 100% at short range to 24% at long range, which is the inverse of the crystal's electronic permittivity, and is half way between at 0.4 Å.", "Only its likeliest places were calculated, so a lower one may have been missed. Only the nearest neighbours are listed, so longer bonds may be left out.", "The remaining notes are on the crystal's structure and ground state.", "The gap in r²SCAN+rVV10 is typically 20 to 30% too narrow, by our tests."], "structure": {"cell": {"a": 7.143, "b": 12.379, "c": 7.138, "beta": 109.4}, "sites": [["Mg", "4a", 0, 0.0774, 0], ["Mg", "4a", 0.0032, 0.2436, 0.5133], ["Mg", "4a", 0.0176, 0.4162, 0.0138], ["Se", "4a", 0.3811, 0.0839, 0.1337], ["Se", "4a", 0.3824, 0.2525, 0.6336], ["S", "4a", 0.3818, 0.4186, 0.1342]], "relaxed_in": "r²SCAN+rVV10", "starting_structure": "a calculated one from the Alexandria database"}, "values": {"host_band_gap_eV": 4.81, "stable_charges": [1, -1], "transition_levels": [{"charges": "+1/-1", "above_valence_band_eV": 2.77, "below_conduction_band_eV": 2.04}]}, "ground_state": {"method": "r²SCAN+rVV10", "program": "our DFT code", "energy_above_hull_meV_per_atom": 39, "magnetic_order": "none"}, "notes_on_the_results": {"notes": ["As the Fermi level rises through the gap, the defect's charge goes from +1 to −1. (+1/−1) lies 2.77 eV above the valence-band top and 2.04 eV below the conduction-band bottom. It takes more than one electron at once (negative U), and there the charge 0 lies 0.70 eV higher.", "Counting from the valence-band top, the study from r²SCAN+rVV10's energies, in HSE06's gap of 3.8 eV, has (+1/−1) at 1.99 eV. That puts (+1/−1) 1.86 eV below HSE06's conduction-band bottom.", "At a charge of +1, it has 1 S at 1.37 Å. At a charge of −1, it has 4 Mg at 2.11 to 2.31 Å."]}, "run_times": {"this_property": ["Our DFT code, r²SCAN DFPT permittivity and Born charges with their ground state (12 atoms, 36 k-points, further k-points of its own for the field's response): 87 s on 4 vCPUs (Intel Xeon Platinum 8259CL).", "Our DFT code, RPA@r²SCAN dielectric matrix at one q-point with its ground state (12 atoms, 3 k-points, 1,242 empty bands, 150 eV screening cutoff): 40 s on 16 vCPUs (AMD EPYC).", "Our DFT code, DD-RSH-CAM single point (12 atoms, 3×3×3 k-mesh): 36 s on 16 vCPUs (AMD EPYC).", "Our DFT code, DD-RSH-CAM's screened stand-in single point with band energies (12 atoms, 3×3×3 k-mesh, bands at 3 k-points): 75 s on 16 vCPUs (AMD EPYC).", "Our DFT code, r²SCAN single point (12 atoms, 36 k-points): 11 s on 4 vCPUs (Intel Xeon Platinum 8488C).", "Our DFT code, r²SCAN single point (12 atoms, 135 k-points): 3 s on one H100 GPU.", "Our DFT code, r²SCAN single point with band energies, 3 runs (12 atoms): from 11 s (36 k-points, bands at 13 k-points) to 34 s (36 k-points, bands at 78 k-points) on 4 vCPUs, summing to 62 s.", "Our DFT code, HSE06 single point with band energies (12 atoms, 3×3×3 k-mesh, bands at 3 k-points): 65 s on 16 vCPUs (AMD EPYC).", "Our DFT code, r²SCAN DFPT Γ-point phonons, permittivity and Born charges with their ground state (12 atoms, 36 k-points, further k-points of its own for the field's response): 52 s on 16 vCPUs (AMD EPYC).", "pydefect, finite-size charge corrections, 21 runs: 2 to 3 s each on 4 vCPUs, summing to 56 s.", "Its runs, timed or not, include those on the perfect crystal, and the semilocal search for the defect's structures."]}}